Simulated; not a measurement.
{"material": "Cr(110) on Ta₂Si(112) (CuAl₂ structure)", "family": "metal films on silicides and a germanide", "design": {"metal": "Cr(110)", "substrate": "Ta2Si(112)"}, "interface": "Cr(110) on Ta₂Si(112) (CuAl₂ structure)", "metal_structure": "bcc", "model": "A clean film on a clean face, at 0 K. It is strained to a common cell with at least six of its atoms to a layer, and never to a smaller one or a multiple of that, even where the two lattices match, so it usually meets the face at many different sites. The work of adhesion is the work to part them, or twice the metal's surface energy if that is less. The contact angle follows from it by the Young–Dupré equation.", "method": "r²SCAN+rVV10 with PAW at 450 eV, in our DFT code. The learned potential PET-MAD searched for the face's reconstruction and the film's placing, and DFT relaxed the lowest that it found, with the ceramic's lower half held and the film's outer layers rigid. There is no dipole correction. Each material's crystal and surface energy, and an insulator's band edges, were calculated once beforehand, and aren't among this design's timed runs.", "check_against_measurements": {"summary": "No measurement of wetting was found for these crystals, so the values are unchecked. On insulating oxides and halides, the same method's changes were 0.73 J/m² off, against 0.84 for predicting none.", "properties": {}}, "warnings": ["This method makes chromium far too magnetic, with 2.4 to 2.8 μB inside test films and a lattice constant of 2.945 Å in our DFT code, and 2.7 μB and 2.950 Å for the crystal in VASP, against a measured 0.62 μB and 2.884 Å (as quoted by Harris-Lee et al. 2021, arXiv:2103.02532). Held nonmagnetic, in cells of other strains, its surface energy was a quarter higher, and its work to part about 0.1 J/m² higher on three oxides and 1.0 higher on one nitride. So its values needn't be real chromium's.", "The pair was screened for reactions by a potential with no spin, which can miss this metal's."], "work_of_adhesion_J_per_m2": 4.07, "work_to_part_J_per_m2": 4.07, "work_to_part_before_sides_relax_J_per_m2": 4.32, "work_to_part_by_PET_MAD_J_per_m2": 4.62, "given_back_as_sides_relax_J_per_m2": {"film": 0.14, "ceramic": 0.11}, "contact_angle_degrees": 73, "metal_surface_energy_J_per_m2": 3.13, "ceramic_surface_energy_mean_of_both_faces_J_per_m2": 2.95, "first_layer_above_highest_ceramic_atom_angstrom": 2.04, "first_layer_to_nearest_ceramic_atom": {"Cr–Ta": {"least_angstrom": 2.57, "mean_angstrom": 2.78, "film_atoms": 14, "film_atoms_near_the_least": 12, "near_means_within_angstrom": 0.35}, "Cr–Si": {"least_angstrom": 2.49, "mean_angstrom": 2.84, "film_atoms": 14, "film_atoms_near_the_least": 10, "near_means_within_angstrom": 0.35}}, "in_the_top_angstrom_of_a_cell_of_the_bare_face": "4 Ta and 2 Si", "area_angstrom2": 87.5, "film_principal_strains": [0.0663, -0.0443], "angle_as_laid_between_film_shortest_in_plane_bond_and_face_shortest_repeat_degrees": 0.0, "k_mesh": [5, 2, 1], "crystals": ["Ta₂Si is indexed in I4/mcm, with a = 6.153 Å, c = 5.041 Å, as DFT relaxed it. It started from the Materials Project's entry mp-2783, which PET-MAD relaxed first."], "structure_relaxed_by_PET_MAD": {"cell_angstrom": [[0.0, 5.028, 0.0], [-17.403, 0.0, 0.0], [0.0, 0.0, 25.923]], "elements": ["Ta", "Ta", "Ta", "Ta", "Ta", "Ta", "Si", "Si", "Si", "Si", "Ta", "Ta", "Ta", "Ta", "Si", "Si", "Ta", "Ta", "Ta", "Ta", "Si", "Si", "Ta", "Ta", "Ta", "Ta", "Ta", "Ta", "Si", "Si", "Si", "Si", "Ta", "Ta", "Ta", "Ta", "Ta", "Ta", "Si", "Si", "Ta", "Ta", "Ta", "Ta", "Si", "Si", "Ta", "Ta", "Cr", "Cr", "Cr", "Cr", "Cr", "Cr", "Cr", "Cr", "Cr", "Cr", "Cr", "Cr", "Cr", "Cr", "Cr", "Cr", "Cr", "Cr", "Cr", "Cr", "Cr", "Cr", "Cr", "Cr", "Cr", "Cr", "Cr", "Cr", "Cr", "Cr", "Cr", "Cr", "Cr", "Cr", "Cr", "Cr", "Cr", "Cr", "Cr", "Cr", "Cr", "Cr", "Cr", "Cr", "Cr", "Cr", "Cr", "Cr", "Cr", "Cr", "Cr", "Cr", "Cr", "Cr", "Cr", "Cr"], "positions_angstrom": [[-6.525, 0.607, 5.5], [-15.227, 0.607, 5.5], [-0.762, 4.512, 5.949], [-9.463, 4.512, 5.949], [-3.586, 4.514, 5.953], [-12.288, 4.514, 5.953], [-4.317, 1.955, 5.599], [-13.018, 1.955, 5.599], [-0.033, 1.954, 5.601], [-8.735, 1.954, 5.601], [-6.526, 3.147, 6.502], [-15.228, 3.147, 6.502], [-2.176, 1.872, 7.152], [-10.878, 1.872, 7.152], [-0.003, 3.14, 7.974], [-8.704, 3.14, 7.974], [-5.096, 0.658, 7.954], [-13.798, 0.658, 7.954], [-7.957, 0.658, 7.955], [-16.659, 0.658, 7.955], [-4.348, 3.14, 7.974], [-13.05, 3.14, 7.974], [-2.175, 4.443, 8.684], [-10.877, 4.443, 8.684], [-6.522, 3.053, 9.469], [-15.224, 3.074, 9.426], [-0.754, 1.806, 10.106], [-9.484, 1.902, 10.167], [-4.364, 4.372, 10.155], [-13.057, 4.397, 10.147], [-17.394, 4.344, 10.15], [-8.701, 4.435, 10.138], [-3.544, 1.816, 10.119], [-12.295, 1.865, 10.109], [-6.526, 0.668, 11.015], [-15.239, 0.664, 10.834], [-2.167, 4.277, 11.63], [-10.875, 4.501, 11.648], [-17.259, 0.493, 12.459], [-8.722, 0.801, 12.588], [-4.99, 2.944, 12.228], [-13.887, 3.123, 12.309], [-7.953, 3.309, 12.321], [-16.649, 2.982, 12.322], [-4.359, 0.42, 12.584], [-13.22, 0.643, 12.46], [-2.081, 1.791, 12.657], [-11.034, 2.071, 12.658], [-2.99, 5.34, 14.612], [-0.379, 6.802, 14.591], [-5.563, 9.008, 14.461], [-10.234, 5.774, 14.609], [-7.916, 7.305, 14.586], [-12.624, 4.353, 14.416], [-15.297, 8.177, 14.566], [-3.126, 8.07, 14.524], [-0.574, 4.241, 14.424], [-5.534, 6.461, 14.504], [-10.207, 8.466, 14.586], [-7.785, 4.823, 14.595], [-12.819, 6.988, 14.589], [-15.285, 5.571, 14.084], [-4.21, 7.122, 16.418], [-1.682, 8.532, 16.416], [-6.625, 5.633, 16.463], [-11.567, 7.724, 16.445], [-9.076, 4.147, 16.475], [-14.094, 6.315, 16.38], [-16.577, 4.917, 16.358], [-1.683, 6.033, 16.414], [-16.554, 7.435, 16.408], [-4.183, 4.615, 16.447], [-9.098, 6.659, 16.489], [-6.633, 8.144, 16.482], [-11.582, 5.211, 16.423], [-14.068, 8.868, 16.381], [-2.901, 5.267, 18.34], [-0.415, 6.704, 18.34], [-5.388, 8.859, 18.34], [-10.36, 5.986, 18.34], [-7.874, 7.422, 18.34], [-12.846, 4.549, 18.34], [-15.332, 8.14, 18.34], [-2.901, 7.781, 18.34], [-0.415, 4.19, 18.34], [-5.388, 6.345, 18.34], [-10.36, 8.5, 18.34], [-7.874, 4.908, 18.34], [-12.846, 7.063, 18.34], [-15.332, 5.626, 18.34], [-4.144, 7.063, 20.423], [-1.658, 8.5, 20.423], [-6.631, 5.626, 20.423], [-11.603, 7.781, 20.423], [-9.117, 4.19, 20.423], [-14.089, 6.345, 20.423], [-16.576, 4.908, 20.423], [-1.658, 5.986, 20.423], [-16.576, 7.422, 20.423], [-4.144, 4.549, 20.423], [-9.117, 6.704, 20.423], [-6.631, 8.14, 20.423], [-11.603, 5.267, 20.423], [-14.089, 8.859, 20.423]]}, "structure_relaxed_by_DFT": {"cell_angstrom": [[0.0, 5.028, 0.0], [-17.403, 0.0, 0.0], [0.0, 0.0, 25.923]], "elements": ["Ta", "Ta", "Ta", "Ta", "Ta", "Ta", "Si", "Si", "Si", "Si", "Ta", "Ta", "Ta", "Ta", "Si", "Si", "Ta", "Ta", "Ta", "Ta", "Si", "Si", "Ta", "Ta", "Ta", "Ta", "Ta", "Ta", "Si", "Si", "Si", "Si", "Ta", "Ta", "Ta", "Ta", "Ta", "Ta", "Si", "Si", "Ta", "Ta", "Ta", "Ta", "Si", "Si", "Ta", "Ta", "Cr", "Cr", "Cr", "Cr", "Cr", "Cr", "Cr", "Cr", "Cr", "Cr", "Cr", "Cr", "Cr", "Cr", "Cr", "Cr", "Cr", "Cr", "Cr", "Cr", "Cr", "Cr", "Cr", "Cr", "Cr", "Cr", "Cr", "Cr", "Cr", "Cr", "Cr", "Cr", "Cr", "Cr", "Cr", "Cr", "Cr", "Cr", "Cr", "Cr", "Cr", "Cr", "Cr", "Cr", "Cr", "Cr", "Cr", "Cr", "Cr", "Cr", "Cr", "Cr", "Cr", "Cr", "Cr", "Cr"], "positions_angstrom": [[-6.525, 0.607, 5.5], [-15.227, 0.607, 5.5], [-0.762, 4.512, 5.949], [-9.463, 4.512, 5.949], [-3.586, 4.514, 5.953], [-12.288, 4.514, 5.953], [-4.317, 1.955, 5.599], [-13.018, 1.955, 5.599], [-0.033, 1.954, 5.601], [-8.735, 1.954, 5.601], [-6.526, 3.147, 6.502], [-15.228, 3.147, 6.502], [-2.176, 1.872, 7.152], [-10.878, 1.872, 7.152], [-0.003, 3.14, 7.974], [-8.704, 3.14, 7.974], [-5.096, 0.658, 7.954], [-13.798, 0.658, 7.954], [-7.957, 0.658, 7.955], [-16.659, 0.658, 7.955], [-4.348, 3.14, 7.974], [-13.05, 3.14, 7.974], [-2.175, 4.443, 8.684], [-10.877, 4.443, 8.684], [-6.522, 3.112, 9.469], [-15.222, 3.096, 9.43], [-0.738, 1.824, 10.119], [-9.445, 1.895, 10.182], [-4.354, 4.417, 10.162], [-13.047, 4.41, 10.15], [-17.402, 4.371, 10.149], [-8.712, 4.436, 10.156], [-3.591, 1.863, 10.151], [-12.313, 1.873, 10.125], [-6.524, 0.674, 10.964], [-15.236, 0.648, 10.853], [-2.171, 4.386, 11.65], [-10.871, 4.493, 11.689], [-17.298, 0.53, 12.448], [-8.672, 0.779, 12.599], [-5.086, 3.049, 12.242], [-13.88, 3.128, 12.272], [-7.947, 3.292, 12.32], [-16.633, 3.032, 12.267], [-4.376, 0.534, 12.54], [-13.191, 0.634, 12.453], [-2.084, 1.895, 12.571], [-11.008, 2.038, 12.59], [-2.97, 5.306, 14.654], [-0.39, 6.749, 14.695], [-5.479, 8.936, 14.679], [-10.223, 5.889, 14.752], [-7.85, 7.336, 14.733], [-12.632, 4.422, 14.543], [-15.278, 8.144, 14.689], [-3.051, 7.87, 14.751], [-0.523, 4.214, 14.518], [-5.442, 6.419, 14.678], [-10.234, 8.446, 14.703], [-7.832, 4.83, 14.76], [-12.817, 7.004, 14.694], [-15.3, 5.632, 14.103], [-4.169, 7.087, 16.765], [-1.664, 8.527, 16.728], [-6.621, 5.624, 16.787], [-11.561, 7.738, 16.749], [-9.073, 4.143, 16.793], [-14.069, 6.305, 16.69], [-16.559, 4.92, 16.671], [-1.669, 6.005, 16.731], [-16.569, 7.438, 16.716], [-4.17, 4.588, 16.766], [-9.083, 6.668, 16.794], [-6.621, 8.133, 16.779], [-11.564, 5.222, 16.748], [-14.045, 8.842, 16.703], [-2.888, 5.262, 18.824], [-0.402, 6.698, 18.824], [-5.374, 8.853, 18.824], [-10.347, 5.98, 18.824], [-7.861, 7.417, 18.824], [-12.833, 4.544, 18.824], [-15.319, 8.135, 18.824], [-2.888, 7.776, 18.824], [-0.402, 4.184, 18.824], [-5.374, 6.339, 18.824], [-10.347, 8.494, 18.824], [-7.86, 4.903, 18.824], [-12.833, 7.058, 18.824], [-15.319, 5.621, 18.824], [-4.131, 7.058, 20.907], [-1.645, 8.494, 20.907], [-6.618, 5.621, 20.907], [-11.59, 7.776, 20.907], [-9.104, 4.184, 20.907], [-14.076, 6.339, 20.907], [-16.562, 4.903, 20.907], [-1.645, 5.98, 20.907], [-16.562, 7.417, 20.907], [-4.131, 4.544, 20.907], [-9.104, 6.698, 20.907], [-6.617, 8.135, 20.907], [-11.59, 5.262, 20.907], [-14.076, 8.853, 20.907]]}, "run_times": ["search of a film's placings with PET-MAD (104 atoms): 86 s on 16 vCPUs (AMD EPYC).", "r²SCAN+rVV10 relaxation of a slab in our DFT code (104 atoms): 855 s on 60 vCPUs (AMD EPYC).", "r²SCAN+rVV10 relaxation of a slab in our DFT code, 5 runs (48 to 56 atoms): 41 to 616 s each on 16 vCPUs (AMD EPYC, Intel Xeon)."]}